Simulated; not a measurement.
{"formula": "RbYO2", "space_group": "R-3m", "property": "point defect", "of": {"defect": "interstitial Y"}, "method": {"name": "HSE06 supercell at one k-point, with the atoms held where r²SCAN left them after a search in PBEsol, and corrected for its size", "program": "VASP 6.6.1, with our DFT code for the band gap and the permittivities, and pydefect 0.10.1 for the correction"}, "notes": ["Charges from +3 to +1 were calculated, in a supercell of 48 atoms whose images lie 9.7 Å apart. There, at one mean-value k-point, away from Γ, VASP relaxed ten defect structures with PBEsol, and then, with r²SCAN, the best at each charge that the defect held. A relaxation stops, often at its first step in the second functional, once it is predicted to gain under 4 meV more in the first or 8 meV in the second, and that gain is counted. One that runs out of steps may have up to 50 meV left. The size correction (after Kumagai and Oba) uses a static permittivity of 9.9 to 16.1 by axis.", "Only its likeliest places were calculated, so a lower one may have been missed. Only the nearest neighbours are listed, so longer bonds may be left out.", "The remaining notes are on the crystal's structure and ground state.", "The gap in r²SCAN is typically 20 to 30% too narrow, by our tests."], "caution": "Some of these results are doubtful; see the notes after them.", "structure": {"cell": {"a": 3.482, "c": 19.517}, "sites": [["Rb", "3a", 0, 0, 0], ["Y", "3b", 0, 0, 0.5], ["O", "6c", 0, 0, 0.2253]], "relaxed_in": "r²SCAN", "starting_structure": "a calculated one from the Materials Project"}, "values": {"host_band_gap_eV": 5.16, "stable_charges": null, "transition_levels": [{"charges": "+3/+1", "above_valence_band_eV": 3.79, "below_conduction_band_eV": 1.37}, {"charges": "+1/0", "above_valence_band_eV": null, "below_conduction_band_eV": null}]}, "ground_state": {"method": "r²SCAN", "program": "our DFT code", "energy_above_hull_meV_per_atom": 0, "magnetic_order": "none"}, "notes_on_the_results": {"notes": ["VASP then ran HSE06 on three of the defect's structures and on the perfect cell, with the atoms held. Those are the states that were stable in r²SCAN or might become so, and the hybrid hasn't tested any other charge. The valence-band top is the perfect cell's highest level, moved by r²SCAN's step from its k-point to the true top, and the gap of 5.2 eV is HSE06's by our DFT code.", "The study in r²SCAN has these doubts. No charge more negative than +1 was calculated. The defect may rearrange again to take more carriers, so which of those are stable isn't known. The hybrid ran only on its structures, so a level beside a charge of 0 isn't settled here either.", "As the Fermi level rises through the gap, the defect's charge seems to go from +3 to +1, then 0. (+3/+1) lies 3.79 eV above the valence-band top and 1.37 eV below the conduction-band bottom. It takes more than one electron at once (negative U), and there the charge +2 lies 0.34 eV higher. (+1/0) isn't settled: at a charge of 0, its electron might trap itself in so polar a crystal, and no distortion that would trap it was calculated. It isn't known whether the defect can turn negative.", "Counting from the valence-band top, the study from r²SCAN's energies, in the same gap, has (+3/+1) at 3.83 eV; (+1/0) not settled. Not all of that study's levels are settled.", "At a charge of +3, it has 4 O at 2.14 to 2.28 Å. At a charge of +1, it has 3 O at 2.14 Å, and one Y atom has moved 1.4 Å away from it.", "HSE06 often makes so wide a gap too narrow, by a few tenths of an eV or, in the widest, by over 2 eV, so levels may lie further from one edge or both than is given, and one just inside the true gap may be missed.", "Another form of this crystal is 2 meV per atom lower, so this one may be unstable to a distortion that this supercell can't hold."], "on_the_method": {"known_error": "This sort of defect wasn't checked systematically, but donors' levels deeper than 0.1 eV were 0.3 eV from measured ones on average, and anion vacancies' 0.5 eV."}}, "run_times": {"this_property": ["Our DFT code, r²SCAN single point (4 atoms, 196 k-points): 5 s on 4 vCPUs (AMD EPYC).", "Our DFT code, HSE06 single point with band energies (4 atoms, 81 k-points, bands at 2 k-points): 13 s on 16 vCPUs (AMD EPYC).", "Our DFT code, r²SCAN single point with band energies (4 atoms, 432 k-points, bands at 4 k-points): 6 s on 4 vCPUs (AMD EPYC).", "Our DFT code, r²SCAN DFPT Γ-point phonons, permittivity and Born charges with their ground state (4 atoms, 196 k-points, further k-points of its own for the field's response): 11 s on 4 vCPUs (AMD EPYC 9R45).", "pydefect, finite-size charge corrections, 16 runs: 2 to 3 s each on 4 vCPUs, summing to 35 s.", "Its runs, timed or not, include those on the perfect crystal, and the semilocal search for the defect's structures."]}}